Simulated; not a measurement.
{"formula": "BaPt2Ga2", "space_group": "Fddd", "property": "Bader charges", "method": {"name": "r²SCAN, with Bader's analysis of the density", "program": "our DFT code", "known_error": "In our tests on over 100 crystals, our DFT code's and VASP's mean charges of an element differed by 0.01 e in the median, and by about 0.3 e at most, in perchlorates, where our DFT code's match a calculation with all the electrons."}, "notes": ["A Bader charge is not an oxidation state: in a salt it's usually smaller, and in an alloy it also counts how the atoms share the space.", "Our own script averages the atoms' charges, and gives any maximum of the density on a bond between two like atoms of a non-metal or metalloid to those atoms.", "Electrons between the atoms, as in an electride, count as an atom's unless the density has a maximum there.", "The values leave out spin–orbit coupling."], "caution": "The crystal's structure or ground state is in some doubt; see the notes after the results.", "structure": {"origin_choice": 2, "cell": {"a": 6.454, "b": 9.683, "c": 14.786}, "sites": [["Ba", "8a", 0.125, 0.125, 0.125], ["Pt", "16g", 0.125, 0.125, 0.4805], ["Ga", "16f", 0.125, 0.4799, 0.125]], "relaxed_in": "r²SCAN", "starting_structure": "a calculated one from the Alexandria database"}, "values": {"mean_charges_e": {"Ba": 1.36, "Pt": -1.11, "Ga": 0.43}, "mean_basin_volumes_Å3": {"Ba": 27.1, "Pt": 27.0, "Ga": 17.2}}, "ground_state": {"method": "r²SCAN", "program": "our DFT code", "energy_above_hull_meV_per_atom": 18, "magnetic_order": "none"}, "notes_on_the_results": {"notes": ["The remaining notes are on the crystal's structure and ground state.", "The crystal lies 18 meV per atom above another structure of this formula, one from the Materials Project in space group P2_1/c."]}, "run_times": {"this_property": ["Our DFT code, r²SCAN single point with Bader charges (10 atoms, 384 k-points): 46 s on 4 vCPUs (AMD EPYC)."]}}